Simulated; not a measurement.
{"formula": "MgMn2(PO4)2", "space_group": "C2", "property": "effective masses", "method": {"name": "r²SCAN+U without spin–orbit coupling or phonons, as the bare bands' conductivity masses, averaged over each edge's carriers at 300 K", "program": "The DFT code and BoltzTraP2 26.3.1", "known_error": "We have no test on magnets, whose masses depend strongly on the functional and the U."}, "notes": ["A carrier's mass is the harmonic mean over directions.", "The distance to the next band is the least at one k-point, among the states within 0.1 eV of the edge.", "A density-of-states mass is that of one band with both spins which would hold as many carriers.", "The moments are held in their order, which a real crystal may have lost at 300 K. Another order, even of nearly the same energy, can halve or double a heavy mass.", "These masses can depend strongly on the U, and with the same U two codes differed by a quarter in one of our tests. Real carriers in such a crystal may hop as small polarons, which are left out.", "Coordinates of k are in the reciprocal axes of the conventional cell.", "The remaining notes are on the crystal's structure and ground state.", "In our tests on oxides of divalent Mn or Ni, the gap in r²SCAN with a U was mostly too narrow, by up to 1.8 eV.", "r²SCAN+U can choose the wrong magnetic order, or give one to a crystal that really has none."], "caution": "The crystal's structure or ground state is in some doubt; see the notes after the results.", "values": {"electron_mass_mₑ": 0.52, "electron_masses_by_direction_mₑ": {"along b": 0.48, "at 18° from c": 0.51, "at 18° from the normal to the bc plane": 0.57}, "electron_density_of_states_mass_mₑ": 0.32, "effective_density_of_conduction_states_at_300_K_per_cm3": 4.6e+18, "conduction_bottom_at": "Γ", "distance_to_the_next_conduction_band_of_its_spin_eV": 1.13, "distance_to_the_conduction_bottom_of_the_other_spin_eV": 0.22, "hole_mass_mₑ": 2.2, "hole_masses_by_direction_mₑ": {"at 3° from [101]": 0.8, "along b": 13, "at 4° from [10−1]": 24}, "hole_density_of_states_mass_mₑ": 3.1, "effective_density_of_valence_states_at_300_K_per_cm3": 1.4e+20, "valence_top_at": "zone-boundary point k = (0, 1, 0.5)", "distance_to_the_next_valence_band_of_its_spin_eV": 1.2, "distance_to_the_valence_top_of_the_other_spin_eV": 0.61}, "structure": {"cell": {"a": 5.705, "b": 9.326, "c": 6.318, "beta": 116.5}, "sites": [["Mg", "2a", 0, 0, 0], ["Mn", "2a", 0, 0.3739, 0], ["Mn", "2b", 0, 0.644, 0.5], ["P", "2a", 0, 0.703, 0], ["P", "2b", 0, 0.9568, 0.5], ["O", "4c", 0.0958, 0.5965, 0.8635], ["O", "4c", 0.0985, 0.049, 0.3537], ["O", "4c", 0.2105, 0.8528, 0.6684], ["O", "4c", 0.2269, 0.8047, 0.1435]], "relaxed_in": "r²SCAN+U (U = 1.7 eV on Mn)", "starting_structure": "a calculated one from the Materials Project"}, "ground_state": {"method": "r²SCAN+U", "program": "dft", "energy_above_hull_meV_per_atom": 78, "magnetic_order": "ferrimagnetic"}, "notes_on_the_results": {"notes": ["The remaining notes are on the crystal's structure and ground state.", "Another structure of this formula, one from the Materials Project in space group P-1, lies 45 meV per atom below the crystal.", "In rougher runs, whose k-points may differ, another magnetic order lies only 2.6 meV per Mn above the one that is given, and has a gap in r²SCAN+U that is about 0.3 eV wider."]}, "run_times": {"this_property": ["r²SCAN+U single point with band energies, 5 runs (13 atoms, 288 k-points, spin-polarised): from 43 s (bands at 109 k-points) to 1.7 min (bands at 320 k-points) on 16 vCPUs (Intel Xeon), summing to 4.7 min.", "BoltzTraP2, band interpolation and Boltzmann transport (13 atoms, 3 bands, 618 irreducible k-points): 7 s on 4 vCPUs (AMD EPYC).", "Together these used 76 vCPU-minutes."]}}